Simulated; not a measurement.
{"formula": "AgMnIn4S8", "space_group": "R3m", "property": "core-level binding energy in X-ray photoemission", "of": {"line": "Mn 2p3/2"}, "method": {"name": "HSE06 without the valence electrons' spin–orbit coupling, with a core electron lifted to the Fermi level on one atom in a supercell of 56 atoms, and the valence electrons relaxed (ΔSCF)", "program": "dft", "known_error": "In our tests without moments, this calculation in HSE06 put 15 measured lines of elements past Ti too low by 0.4 to 2.8 eV, so only differences between one element's crystals should be set against measurements."}, "notes": ["The spins were started in the crystal's ferromagnetic order. The calculated moment on Mn, if it is real, would split the line into a multiplet. The hole's spin is lined up with it in the cheaper way, and only that one energy is given. Whether the hole leaves its atom in the same spin state isn't checked.", "The energies are the calculation's own, with no measured line to set their scale. In the supercell, the DFT code's search for a lower state of the electrons was off. Satellites, vibrations and surfaces are left out.", "The remaining notes are on the crystal's structure and ground state.", "Without a U, r²SCAN can turn an insulating sulfide or selenide with moments into a metal, as r²SCAN did GaV₄S₈ in our tests, though most such metals had no gap in HSE06 either.", "r²SCAN can give a metal moments that are too large, or that the real one lacks, and can choose the wrong order."], "caution": "The crystal's structure or ground state is in some doubt; see the notes after the results.", "values": {"binding_energy_from_the_fermi_level_eV": 638.04, "counted_from": "the Fermi level"}, "structure": {"cell": {"a": 7.628, "c": 18.514}, "sites": [["Ag", "3a", 0, 0, 0], ["Mn", "3a", 0, 0, 0.3742], ["In", "3a", 0, 0, 0.7569], ["In", "9b", 0.16, 0.84, 0.2146], ["S", "3a", 0, 0, 0.1364], ["S", "3a", 0, 0, 0.6211], ["S", "9b", 0.1517, 0.8483, 0.4628], ["S", "9b", 0.1815, 0.8185, 0.9656]], "relaxed_in": "r²SCAN", "starting_structure": "a calculated one from the Alexandria database"}, "ground_state": {"method": "r²SCAN", "program": "dft", "energy_above_hull_meV_per_atom": 23, "magnetic_order": "ferromagnetic"}, "notes_on_the_results": {"notes": ["The same calculation in plain r²SCAN gives 641.83 eV. Part of that difference is the core's own, and alike in all of the element's crystals.", "The remaining notes are on the crystal's structure and ground state.", "The Mn ions lie on a symmetry axis and, by a rough count from the net moment, may have their d level partly filled. Uniform strains that split it led to no clearly lower state, but no run started from a Jahn–Teller distortion that alternates from ion to ion. So r²SCAN could have missed a gap that needs such a distortion, or an order of the orbitals or charges."]}, "run_times": {"this_property": ["HSE06 single point (14 atoms, 108 k-points, spin-polarised): 4.0 min on 16 vCPUs (Intel Xeon).", "HSE06 ΔSCF core-level binding energy from a ground state and a core-hole run (56 atoms, 3×3×3 k-mesh, spin-polarised): 80 min on 32 vCPUs (AMD EPYC).", "r²SCAN single point (14 atoms, 108 k-points, spin-polarised): 23 s on 4 vCPUs (Intel Xeon).", "r²SCAN ΔSCF core-level binding energy from a ground state and a core-hole run (56 atoms, 3×3×3 k-mesh, spin-polarised): 3.9 min on 16 vCPUs (AMD EPYC).", "Together these used 45 vCPU-hours."]}}